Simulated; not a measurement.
{"formula": "SrZrSb2", "space_group": "R-3m", "property": "optical response and colour of a metal", "method": {"name": "r²SCAN+rVV10", "program": "dft", "known_error": "In our tests on 21 metals, its reflectance near 633 nm missed the measured one by 4 percentage points in the median, but by 19 to 28 in copper, TiN and AuAl₂, and in an earlier test by 38 in VN."}, "notes": ["The spectrum is that of independent particles, without local fields or spin–orbit coupling. The free electrons' damping isn't calculated, but taken as 0.1 eV. The transitions between bands are smeared by 0.1 eV, and their lifetimes, which would smooth peaks and dips, are left out.", "A reflectance is a flat surface's at normal incidence, and the colour is that of its mirror reflection in daylight. They and ε are means over polarisations. The film is free-standing and has that mean ε, and the sunlight is AM1.5G. The sphere is far smaller than the wavelength, and a value for a range is a mean over photon energy. The dip is the lowest clear local minimum from 390 to 750 nm, and its place is only rough.", "The lowest plasmon is taken as the first energy at which ε₁ rises through zero with an ε₂ under 2, or under 5 if that zero is sharp. The strongest peak of energy loss can lie far higher. Over 8 eV ε₁ often grazes zero, so the plasmon can be many eV wide, and another zero could have counted. Its energy hasn't been tested against measurement."], "structure": {"cell": {"a": 4.283, "c": 22.653}, "sites": [["Sr", "3a", 0, 0, 0], ["Zr", "3b", 0, 0, 0.5], ["Sb", "6c", 0, 0, 0.2384]], "relaxed_in": "r²SCAN+rVV10", "starting_structure": "a calculated one from the Alexandria database"}, "values": {"unscreened_plasma_energy_of_free_electrons_eV": 2.4, "least_unscreened_plasma_energy_over_polarisations_eV": 1.98, "polarisation_of_plasmon_and_onset": "across c", "lowest_plasmon_eV": 14.56, "interband_onset_eV": null, "reflectance_percent": {"450 nm": 36, "550 nm": 29, "633 nm": 35, "650 nm": 38}, "permittivity_at_633_nm": {"ε1": 2.4, "ε2": 7.1}, "dip_in_reflectance": {"wavelength_nm": 540, "reflectance_percent": 29}, "interband_ε2": {"0.5 eV": 1.6, "0.75 eV": 14, "1 eV": 23, "1.25 eV": 20, "1.5 eV": 17, "2 eV": 6.8, "3 eV": 11, "5 eV": 8.0}, "colour_CIELAB": {"L*": 62, "a*": 7, "b*": -8, "C*": 10}, "sunlight_absorbed_by_an_opaque_piece_percent": 58, "daylight_through_a_10_nm_film_percent": 51, "width_of_hyperbolic_range_eV": 0.0, "absorption_of_a_small_sphere_in_water_um2_per_um3": {"400 to 700 nm": 14, "700 to 1350 nm": 6.3}, "mean_interband_ε2_from_800_to_2500_nm": 17}, "ground_state": {"method": "r²SCAN+rVV10", "program": "dft", "energy_above_hull_meV_per_atom": 0, "magnetic_order": "none"}, "notes_on_the_results": {"notes": ["The free electrons' plasma energy is 2.40 eV (2.6 across c and 2.0 along c). The plasmon is given for light polarised across c, where the crystal conducts best. That polarisation's ε₁ first rises through zero at 0.50 eV, but with an ε₂ of 6.9 that is too damped to count as a plasmon. The lowest zero that is sharp, or has little loss, is the plasmon at 14.56 eV.", "Up to 8 eV, the mean ε₂ of the transitions between bands has local peaks of 23 at 1.0 eV and 12 at 4.2 eV. For light polarised across c, the ε₂ of the transitions between bands is already over 1 at 0.3 eV, the lowest energy that is looked at, so no onset is given. A clear window, in which it stays under 1 just above the plasmon, is looked for only where the plasmon lies under 5 eV.", "At 633 nm, depending on the polarisation, it reflects 37% across c and 31% along c, a contrast of 5 points by the unrounded values.", "Between 0.5 and 5 eV, a small sphere of it in water absorbs with its most prominent peak at 1.92 eV, where its cross-section for each volume is 19 μm² per μm³ and ε is −0.89 + 7.5i for the polarisation that absorbs most. By 5 eV that cross-section has risen further, to 61. The sphere's plasmon needs ε₁ near −3.5 and a small ε₂.", "From 4.97 eV to 5.54 eV, ε₁ is negative for one polarisation and positive for another, and that is the widest of several such stretches. But to count as hyperbolic it has to be larger in size than ε₂ in both, and no such range is 0.05 eV wide. Within that stretch it comes nearest at 5.12 eV, where ε is −2.7 + 7.6i across c and 0.80 + 8.0i along c."]}, "run_times": {"this_property": ["r²SCAN+rVV10 single point with independent-particle optics (4 atoms, 500 k-points, 70 bands, k·p interpolation between the k-points): 31 s on 4 vCPUs (AMD EPYC)."]}}